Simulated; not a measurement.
{"formula": "RuSeS", "space_group": "P2_13", "property": "surface energy and band edges", "of": {"face": "(1 1 1)", "terminations": ["3 Se, with S at 0.76 Å beneath it as cut", "3 S, with Se at 0.80 Å beneath it as cut"]}, "method": {"name": "r²SCAN on a slab, with HSE06 for the band edges that are marked so", "program": "dft", "known_error": "In our tests on ten faces, ionisation energies were on average 0.4 eV off in HSE06 and 0.8 in r²SCAN, and up to 1.1 and 1.7 too low (MgO), and seven faces' affinities 0.3 and 0.4 eV off on average, and up to 0.9 and 1.2; the surface energy is untested."}, "notes": ["The band edges given are the crystal's own.", "Broken Se–S bonds may be left dangling, and a face that rebonds can have a far lower energy and other band edges.", "The surface stress is rough: in our test on one face of a metal, it went from 0.8 to 1.9 N/m with the mesh and the thickness.", "The cut breaks 6.9 Se–S (2.34 Å), 5.1 Ru–S (2.38 Å) and 5.1 Ru–Se (2.46 Å) bonds per nm², for the two new faces together.", "The slab's two sides differ, so its energy and stress are their means, and any pair of numbers is in the order of the terminations.", "The slab is bare and stoichiometric. A learned potential (PET-OMat) chose its cut and starting positions, from which r²SCAN relaxed it, with its middle held. A reconstruction may have been missed."], "caution": "Some of these results are doubtful; see the notes after them.", "structure": {"cell": {"a": 5.804}, "sites": [["Ru", "4a", 0.008, 0.008, 0.008], ["Se", "4a", 0.3821, 0.3821, 0.3821], ["S", "4a", 0.6151, 0.6151, 0.6151]], "relaxed_in": "r²SCAN", "starting_structure": "a calculated one from the Materials Project", "slab": {"atoms": 72, "thickness_A": 20.1, "surface_cell": {"a": 8.21, "b": 8.21, "gamma": 60.0}}}, "values": {"mean_surface_energy_J_per_m2": 1.56, "ionisation_energy_eV": [6.34, 6.23], "electron_affinity_eV": [5.7, 5.59], "ionisation_energy_hse06_eV": [6.9, 6.72], "electron_affinity_hse06_eV": [5.46, 5.29], "work_function_eV": [5.62, 5.51], "mean_tensile_surface_stress_averaged_over_directions_N_per_m": 1.6, "outer_atoms_move_out_from_slab_middle_A": [{"Se": -0.14}, {"S": -0.15}]}, "ground_state": {"method": "r²SCAN", "program": "dft", "energy_above_hull_meV_per_atom": 18, "magnetic_order": "none"}, "notes_on_the_results": {"notes": ["The slab has no gap, because its faces have states of their own or charge passes between them. Moments or a larger reconstruction could open a gap and lower the energy.", "The band edges in HSE06 rest on its gap for the crystal, of 1.44 eV. In our tests on eight semiconductors of Ru or Ir, HSE06's gaps were 0.3 eV wider than measured on average, and r²SCAN's were the nearer in six.", "HSE06 was run on a mesh that is coarse for a slab with no gap, so its band edges are less sure.", "Another cut of this face, which the learned potential puts about as low or lower, wasn't calculated to the end or failed a check.", "The remaining notes are on the crystal's structure and ground state.", "At its size, the gap in r²SCAN is typically 20 to 40% too narrow, by our tests, and can be under half the real one."]}, "run_times": {"this_property": ["The learned potential PET-OMat, first guess at the structure, which DFT may not use (12 atoms): 7 s on 4 vCPUs (Intel Xeon).", "The learned potential PET-OMat, screening and relaxations of candidate slabs, 3 runs (at most 128 atoms): from 44 s (1 face) to 2.3 min (8 faces) on 16 vCPUs (Intel Xeon), summing to 4.5 min.", "r²SCAN relaxation in a fixed cell, 2 runs (cell with vacuum): 1.7 min (24 atoms, 16 k-points, 6 steps) and 6.2 min (36 atoms, 12 k-points, 7 steps) on 4 vCPUs.", "r²SCAN relaxation in a fixed cell, 5 runs (cell with vacuum): from 29 s (36 atoms, 16 k-points, 4 steps) to 70 s (72 atoms, 25 k-points, 5 steps) on 16 vCPUs (AMD EPYC), summing to 3.9 min.", "r²SCAN single point, 9 runs: from 17 s (24 atoms, 9 k-points, cell with vacuum) to 4.9 min (12 atoms, 980 k-points) on 4 vCPUs, summing to 11 min.", "r²SCAN single point, 10 runs: from 16 s (48 atoms, 9 k-points, cell with vacuum) to 17 min (144 atoms, 28 k-points, cell with vacuum) on 16 vCPUs, summing to 27 min.", "r²SCAN single point with band energies, 2 runs (cell with vacuum): 50 s (36 atoms, 25 k-points, bands at 28 k-points) and 1.8 min (60 atoms, 20 k-points, bands at 22 k-points) on 16 vCPUs (AMD EPYC).", "r²SCAN single point with band energies (12 atoms, 5×5×5 k-mesh, bands at 1 k-point): 11 s on 4 vCPUs (Intel Xeon).", "HSE06 single point with band energies (12 atoms, 5×5×5 k-mesh, bands at 1 k-point): 29 s on 16 vCPUs (AMD EPYC).", "HSE06 single point, 3 runs (cell with vacuum): from 35 s (24 atoms, 9 k-points) to 3.1 min (48 atoms, 9 k-points) on 16 vCPUs (AMD EPYC), summing to 4.9 min.", "Together these used 13 vCPU-hours.", "These runs were for 4 cuts of its faces together."]}}